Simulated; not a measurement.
{"material": "amorphous Sb₉Ge₆S₇₉Se₆", "family": "infrared chalcogenide glasses", "design": {"base": "S", "second": "Sb", "second_percent": 9, "third": "Se", "third_percent": 6, "fourth": "Ge", "fourth_percent": 6}, "nominal_atomic_percent": {"Ge": 6.0, "S": 79.0, "Sb": 9.0, "Se": 6.0}, "method": "One cell of this glass, which learned potentials quenched from the melt and DFT then relaxed. One cell's values scatter about the glass's. The melts were cooled under a load, which was chosen to bring six trial glasses near their measured densities. So fast a quench leaves more disorder than a real glass has, and the composition may really crystallise or unmix. The cells were relaxed in r²SCAN+rVV10 at one k-point, without spin, first by VASP and then more tightly by our DFT code, which moved this cell's atoms by up to 2.25 Å. The density, the neighbours, the spectrum and HSE06's levels are our DFT code's, of the cells as it left them. The moduli, the formation energy and any dielectric constant are VASP's, of the cells as VASP had left them. A cell counts as relaxed if no force is over 0.15 eV/Å. A learned potential proposes how the ions follow a strain or a field, and directions in which it slides are pinned. That can leave one cell's modulus a fifth too high. The moduli are Voigt's averages, an upper bound. Neighbours are counted within 0.4 Å of the sum of their covalent radii but not across four-membered rings, and their means are over the atoms. The mean bond length averages each kind of bond's median. The formation energy is from the elements' crystals and molecules, whose runs had their own cutoff and k-meshes, with no correction. The electrons' responses are plain r²SCAN's. The spectrum is our DFT code's, of independent electrons on a 2×2×2 mesh, with the empty bands raised by HSE06's shift. Tauc's line is fitted where α is 100,000 to 400,000 per cm. The index is at 1550 nm, from that spectrum alone. The index leaves out the defects' absorption, below the Tauc gap or under 0.25 eV in r²SCAN. From that cut up to the foot of the range of Tauc's fit, or to 0.2 eV above the cut if that is higher, ε₂ is capped by a curve of Tauc's form, (1 − cut/E)², which is scaled to meet the spectrum there, so that ε₂ falls to zero with no step. That shape is a choice. The cut, and the share of ε₂ that the cap keeps, are the whole glass's. A nearly gapless cell's index can be a fifth from the others'.", "check_against_measurements": {"summary": "Against measurements on chalcogenide films and glasses, this method's mean error, and its root-mean-square error in a change, were: density 3% low and 4% (32 cases, and 1 with no value); Young's modulus 14% low and 20% (32 cases); index 7% high and 11% (18 cases); dielectric constant κ 4% high and 24% (8 cases, and 2 with no value); Tauc gap 22% low and 29% (27 cases). Over amorphous materials of all sorts, they were 1% high and 2% for 50 bond lengths, and 1% high and 13% for 53 coordination numbers. Between like materials the Tauc gap did no better than predicting no change. There were too few cases to judge dielectric constant κ. No formation energy or thermal conductivity was compared. The check didn't have the cap on the spectrum, or our DFT code's relaxation, spectra and levels, so the errors with those are untested.", "properties": {"density": {"bar": "met", "least_change_taken_as_resolved": "10%"}, "Young's modulus": {"bar": "missed, with an error in a change of 20%, against a bar of 13% and 44% for predicting no change", "least_change_taken_as_resolved": "22%"}, "refractive index": {"bar": "missed, with an error in a change of 11%, against a bar of 3.5% and 22% for predicting no change", "least_change_taken_as_resolved": "13%"}, "mean bond length": {"bar": "missed, with an error in a change of 2.7% among films, against a bar of 2% and 22% for predicting no change", "least_change_taken_as_resolved": "4%"}, "mean coordination number": {"bar": "missed, with an error in a change of 13% (15% among films), against a bar of 10% and 69% for predicting no change", "least_change_taken_as_resolved": "17%"}}, "failed": {"Tauc gap, between like materials": "an error in a change of 29%, against a bar of 9% and 24% for predicting no change"}}, "atoms_in_the_cell": {"Ge": 6, "S": 81, "Sb": 10, "Se": 6}, "density_g_per_cm3": 2.708, "youngs_modulus_gpa": null, "mean_coordination": 2.214, "mean_bond_length_angstrom": 2.226, "formation_energy_ev_per_atom": -0.029, "refractive_index": 2.213, "tauc_gap_ev": 2.289, "bulk_modulus_gpa": null, "shear_modulus_gpa": null, "electronic_dielectric_constant": 6.072, "hse06_gap_between_levels_at_gamma_ev": 0.975, "failures": [], "structure_from_the_learned_potential": {"cubic_cell_side_angstrom": 14.064, "positions_angstrom": {"Ge": [[12.979, 6.776, 9.302], [12.527, 4.125, 5.117], [0.828, 2.522, 3.309], [0.822, 5.846, 3.33], [6.068, 6.795, 10.524], [3.653, 4.59, 4.672]], "S": [[4.599, 10.746, 2.349], [0.221, 4.191, 1.978], [6.552, 12.096, 8.64], [6.743, 8.413, 9.163], [13.303, 6.984, 0.481], [11.148, 5.078, 3.662], [8.049, 10.261, 11.988], [9.494, 3.472, 0.95], [0.278, 5.367, 5.448], [4.512, 4.011, 0.796], [8.514, 6.399, 5.91], [9.554, 9.557, 10.761], [13.438, 3.602, 10.54], [3.854, 10.733, 4.234], [3.986, 13.473, 5.987], [9.395, 13.92, 10.361], [6.572, 1.252, 0.291], [2.865, 2.534, 4.179], [1.56, 10.517, 1.193], [0.612, 13.039, 13.293], [5.047, 7.918, 12.146], [10.897, 11.447, 1.918], [8.042, 6.017, 11.293], [7.731, 5.494, 7.572], [12.016, 10.931, 9.356], [13.446, 11.976, 11.973], [4.775, 5.271, 9.701], [5.137, 12.972, 12.673], [9.411, 10.24, 5.172], [4.691, 1.039, 6.925], [3.669, 8.735, 8.013], [3.092, 2.513, 9.75], [11.441, 0.89, 0.404], [4.847, 0.118, 0.236], [0.988, 13.32, 3.274], [11.618, 1.763, 12.639], [2.277, 9.93, 7.222], [11.558, 12.122, 12.759], [1.671, 8.328, 12.66], [9.511, 6.694, 13.994], [11.468, 6.586, 10.861], [11.14, 3.977, 6.866], [6.281, 2.026, 10.154], [13.188, 2.049, 4.676], [1.701, 7.186, 10.96], [0.1, 4.818, 9.09], [7.532, 10.792, 4.566], [13.18, 12.801, 3.962], [7.122, 7.422, 2.846], [12.488, 11.035, 3.166], [10.2, 7.714, 1.683], [7.401, 12.723, 5.346], [2.564, 12.799, 9.318], [5.814, 4.341, 4.674], [6.739, 13.98, 3.906], [2.176, 11.848, 13.684], [5.263, 8.816, 6.56], [13.016, 9.091, 6.715], [10.49, 4.964, 13.832], [13.739, 8.414, 13.202], [11.08, 2.473, 1.724], [8.397, 0.619, 2.886], [8.512, 8.758, 2.057], [3.272, 9.49, 1.328], [11.2, 10.626, 0.055], [12.77, 12.524, 8.269], [3.295, 5.267, 6.752], [5.738, 11.158, 13.458], [12.179, 7.306, 7.244], [9.235, 9.494, 7.061], [4.28, 8.75, 4.835], [0.823, 1.198, 7.512], [0.556, 8.276, 9.648], [8.366, 1.391, 7.162], [0.873, 0.77, 1.903], [4.504, 1.725, 11.031], [9.691, 3.295, 10.062], [1.861, 3.03, 13.018], [8.057, 0.0, 0.96], [2.991, 6.151, 3.219], [5.868, 7.146, 1.274]], "Sb": [[10.396, 1.343, 8.65], [1.294, 0.775, 9.868], [9.63, 11.369, 8.73], [9.234, 1.816, 11.904], [9.337, 4.241, 5.13], [6.571, 0.293, 8.371], [5.473, 4.272, 7.325], [9.296, 7.239, 9.612], [1.723, 13.006, 7.031], [5.728, 10.031, 11.05]], "Se": [[11.094, 12.934, 6.885], [0.928, 8.896, 5.714], [0.044, 4.187, 12.588], [6.335, 5.131, 0.414], [3.482, 4.513, 12.91], [13.746, 7.772, 2.55]]}}, "structure_relaxed_by_dft": {"cubic_cell_side_angstrom": 14.255, "positions_angstrom": {"Ge": [[13.139, 7.054, 9.048], [12.99, 4.199, 5.364], [0.94, 2.29, 3.648], [1.269, 5.643, 3.534], [6.375, 6.883, 10.653], [3.948, 4.03, 4.976]], "S": [[4.562, 10.966, 2.178], [0.596, 3.965, 2.233], [7.16, 11.957, 8.605], [6.603, 8.342, 8.979], [14.041, 6.659, 0.586], [11.71, 5.04, 3.766], [7.539, 10.656, 12.235], [9.65, 3.537, 0.932], [0.65, 5.337, 5.656], [3.658, 5.522, 0.458], [8.573, 6.318, 5.72], [9.732, 9.72, 10.488], [13.603, 3.872, 10.216], [3.72, 10.906, 4.012], [4.013, 13.238, 6.897], [9.853, 14.081, 10.387], [6.987, 0.806, 0.115], [2.975, 2.064, 4.512], [1.444, 10.869, 1.07], [0.14, 13.423, 13.588], [5.068, 8.031, 11.996], [10.878, 11.504, 1.864], [8.405, 6.41, 11.384], [7.974, 5.363, 7.445], [12.266, 11.187, 9.311], [13.281, 12.324, 12.151], [5.389, 4.955, 9.929], [5.082, 12.806, 12.884], [9.421, 10.789, 5.136], [5.07, 0.628, 7.486], [3.322, 8.795, 7.682], [4.093, 0.977, 11.122], [11.418, 0.844, 0.389], [5.167, 14.087, 0.211], [0.757, 13.291, 3.625], [11.904, 1.709, 12.854], [2.137, 10.24, 6.956], [11.381, 12.306, 12.876], [1.063, 8.915, 12.662], [9.863, 6.753, 0.034], [11.67, 6.722, 10.652], [11.492, 4.263, 7.041], [6.275, 3.462, 11.099], [13.533, 2.041, 5.129], [1.387, 7.827, 10.967], [0.226, 5.209, 8.955], [7.442, 10.965, 4.635], [13.063, 12.781, 4.04], [7.04, 7.848, 2.717], [12.513, 11.045, 3.065], [10.341, 7.485, 2.004], [6.894, 12.799, 5.458], [1.972, 12.935, 10.095], [6.108, 3.539, 4.77], [6.357, 14.052, 3.961], [1.824, 12.378, 13.834], [4.908, 8.712, 6.204], [12.957, 9.417, 6.51], [10.787, 5.011, 14.074], [13.61, 8.198, 13.628], [11.18, 2.449, 1.71], [8.092, 0.621, 3.172], [8.807, 8.799, 2.231], [3.189, 9.893, 0.957], [11.111, 10.756, 14.227], [12.679, 12.961, 8.538], [3.864, 4.676, 7.083], [5.938, 10.999, 13.498], [12.304, 7.518, 6.989], [9.505, 9.723, 6.88], [3.897, 8.845, 4.488], [1.605, 1.638, 8.282], [0.327, 8.734, 9.437], [8.439, 1.124, 7.376], [0.813, 0.554, 2.238], [4.858, 2.534, 12.236], [9.786, 3.313, 10.184], [1.936, 3.767, 12.456], [8.247, 13.981, 1.336], [3.494, 5.727, 3.613], [6.086, 7.79, 0.901]], "Sb": [[10.521, 1.501, 8.641], [1.612, 1.053, 10.664], [9.664, 11.413, 8.684], [9.568, 1.726, 11.998], [9.808, 4.271, 5.172], [6.976, 0.113, 9.131], [6.101, 3.62, 7.241], [9.596, 7.465, 9.482], [1.689, 13.521, 7.716], [5.732, 10.051, 10.634]], "Se": [[11.383, 13.141, 6.838], [0.652, 9.357, 5.489], [14.081, 4.406, 12.3], [5.848, 5.611, 0.44], [3.1, 5.651, 12.563], [0.345, 7.61, 2.606]]}}, "structure_as_vasp_had_left_it": {"cubic_cell_side_angstrom": 14.103, "positions_angstrom": {"Ge": [[12.991, 6.871, 9.218], [12.601, 4.141, 5.218], [0.806, 2.446, 3.456], [0.997, 5.78, 3.496], [6.053, 6.954, 10.46], [3.724, 4.274, 4.879]], "S": [[4.697, 10.827, 2.234], [0.32, 4.161, 2.127], [7.338, 11.898, 8.363], [6.76, 8.445, 8.948], [13.354, 6.934, 0.743], [11.282, 5.078, 3.708], [7.993, 10.504, 11.791], [9.55, 3.524, 0.764], [0.394, 5.279, 5.596], [4.644, 3.962, 0.56], [8.413, 6.458, 5.859], [9.499, 9.753, 10.647], [13.376, 3.741, 10.577], [3.974, 10.922, 4.128], [4.118, 13.541, 6.55], [9.882, 13.833, 10.176], [6.888, 0.898, 13.955], [2.824, 2.273, 4.357], [1.573, 10.561, 1.206], [0.403, 13.075, 13.499], [5.043, 8.239, 11.978], [10.861, 11.463, 1.969], [8.05, 6.181, 11.208], [7.851, 5.433, 7.549], [12.244, 10.875, 9.283], [13.332, 11.967, 12.119], [4.679, 5.449, 9.764], [4.689, 13.211, 12.372], [9.419, 10.595, 5.082], [4.891, 0.619, 8.011], [3.635, 8.731, 7.876], [3.071, 2.55, 9.776], [11.419, 0.862, 0.45], [4.925, 0.278, 14.018], [0.964, 13.309, 3.301], [11.963, 1.535, 12.701], [2.328, 10.016, 7.14], [11.443, 12.105, 12.833], [1.466, 8.397, 12.705], [9.601, 6.769, 13.986], [11.463, 6.753, 10.765], [11.135, 4.135, 6.943], [6.195, 2.578, 10.692], [13.172, 2.018, 4.825], [1.58, 7.255, 11.016], [0.051, 4.876, 9.084], [7.455, 10.958, 4.652], [13.216, 12.729, 3.999], [6.965, 7.271, 2.792], [12.533, 11.005, 3.125], [10.149, 7.552, 1.798], [7.182, 12.902, 5.377], [2.242, 12.797, 9.617], [5.873, 3.832, 4.922], [6.532, 14.095, 3.889], [2.046, 11.983, 13.762], [5.166, 8.671, 6.298], [13.032, 9.19, 6.588], [10.558, 5.044, 13.729], [13.633, 8.347, 13.441], [11.137, 2.565, 1.609], [8.199, 0.582, 2.809], [8.46, 8.583, 2.226], [3.315, 9.591, 1.241], [11.055, 10.617, 0.126], [12.787, 12.617, 8.486], [3.396, 5.006, 6.941], [5.315, 11.365, 13.042], [12.235, 7.382, 7.136], [9.515, 9.57, 6.843], [4.077, 8.873, 4.656], [0.772, 1.298, 7.825], [0.607, 8.307, 9.546], [8.462, 1.321, 7.238], [0.771, 0.758, 1.979], [4.393, 2.181, 11.271], [9.748, 3.194, 10.117], [1.671, 3.12, 13.093], [7.985, 13.718, 1.02], [3.209, 5.907, 3.428], [5.806, 7.19, 1.118]], "Sb": [[10.594, 1.523, 8.454], [1.192, 0.845, 10.181], [9.744, 11.344, 8.577], [9.61, 1.566, 11.902], [9.372, 4.326, 5.144], [7.189, 0.164, 9.031], [5.592, 4.043, 7.514], [9.241, 7.351, 9.449], [1.752, 13.163, 7.243], [5.722, 10.251, 10.727]], "Se": [[11.377, 12.853, 6.827], [0.906, 9.027, 5.641], [14.054, 4.391, 12.586], [6.317, 5.278, 0.086], [3.435, 4.448, 12.836], [14.051, 7.77, 2.743]]}}, "notes_on_the_results": {"why_null": "Values of youngs_modulus_gpa, bulk_modulus_gpa and shear_modulus_gpa that aren't known to be sound are left out."}, "run_times": ["melt and quench on a learned NEP in LAMMPS, and an anneal on PET-MAD-S 1.6, 6 runs (97 to 103 atoms): 975 to 1,247 s each on 4 vCPUs (AMD EPYC).", "r²SCAN+rVV10 relaxation in our DFT code, 5 runs (97 to 103 atoms): 114 to 394 s each on 8 vCPUs (AMD EPYC).", "r²SCAN optical spectrum and HSE06 levels in our DFT code, 5 runs (97 to 103 atoms): 69 to 159 s each on 16 vCPUs (AMD EPYC, Intel Xeon)."]}